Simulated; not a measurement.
{"step": "CHC* → CH* + C*", "face": "D0₂₃-ZrAl₃(110)", "about": "Part of a network of reactions for the thermal atomic layer deposition of ZrAl3 on itself. The slab was cut from the crystal at rev-vdW-DF2's lattice (a = 4.007, c = 17.296 Å), and is 8.6 Å thick, with its lowest 57% of atoms held and Al outermost. In rev-vdW-DF2 it had the lowest surface energy of 26 endings of 5 low-index faces that aren't polar, each in its smallest cell, at chemical potentials midway between those of the film's equilibria with its two neighbouring solids. In rev-vdW-DF2's tests of this slab with Cl, CO and an adatom, a finer k-mesh than the energies' moved an energy of adsorption by up to 0.03 eV (1.9%), a wider cell (where the site was the same) by 0.01 eV (0.7%), and more held layers by 0.05 eV (3.6%), where the percentages are of those energies' mean size. The film is taken to be this form of the crystal, though it may grow in another, or be amorphous.", "method": "Plane-wave PAW DFT in our DFT code. rev-vdW-DF2 made the structures and vibrations, from starts that learned potentials proposed, and r²SCAN+rVV10, optB88-vdW and RPBE are single points on those structures. optB88-vdW is close kin to rev-vdW-DF2, so their agreement shows little, and RPBE has no dispersion, so it binds large fragments too weakly. A star marks what is adsorbed. Each fragment is alone in its cell on a clean face, where a film that grows is crowded and rough. Energies are electronic, with no zero-point energy unless they say so. The slab is Al66Zr18, with its lowest 48 atoms held, in a cell of 1.47 nm² by 22.5 Å, with a dipole correction. Its k-mesh is 2×2 shifted for structures and 3×3 shifted for energies, which are extrapolated from a Gaussian smearing of 0.2 eV. Each energy had a search for lower electronic states. rev-vdW-DF2's also tested for a magnet, and the other methods have spin only where it found one. Wavenumbers are with the slab held still, so by the reduced mass the stretch of a bond to one of its atoms is too low, by up to about half where that atom is much the lighter. Reactants and products are each at their lowest found, and apart, from runs that aren't among those timed here. Atoms count as bonded within 1.22 times the sum of their covalent radii plus 0.1 Å, and hollows of different stacking aren't told apart.", "search": "The learned potential PET-MAD began 18 scans and 40 guesses with the bonds half made, and refined the lowest, which it also tried at 24 other places. Another learned potential climbed from 32 copies of the lowest tops. DFT tried 3 of the lowest paths, and a lower one may exist. Moves between sites and conformers are taken to be faster than the step. One calculator jumped between all these structures, which is the likely cause of any warning on its trajectory's energy.", "known_errors": ["Against 15 barriers of small molecules on Ru, Rh, Ir and NiAl, derived from measurements (three are those of functionals that match molecular beams, one of them RPBE), the mean absolute error was 0.41 eV (46% of the mean size) in rev-vdW-DF2, 0.50 (55%) in r²SCAN+rVV10, 0.35 (39%) in optB88-vdW and 0.16 (18%) in RPBE. On average rev-vdW-DF2 put the 7 from the gas 0.56 eV (77%) too low, the 5 splittings on the surface 0.29 eV (31%) too low and the 3 recombinations 0.28 eV (22%) too high. In rev-vdW-DF2, 29 differences between them of over 0.2 eV (0.87 on average) were 58% off, and 86% had the right sign. So rev-vdW-DF2 missed our pass mark (0.2 eV and 25%, with differences under 50% off and 85% right in sign). RPBE met it. Trends between faces are barely tested. No measured case had a halogen, a precursor or a large ligand, or was on Mo or a silicide.", "A random 162 steps were searched again on PET-MAD alone, about three times as hard and from another seed. In rev-vdW-DF2 its top was over 0.1 eV lower (about 14% of a typical barrier) in 24, and that much higher in 11. Only 10 of the lower ones were converged saddles that lead to the products, and those were at most 0.5 eV lower.", "As a test of the program alone, VASP made r²SCAN+rVV10 single points on the same structures for 1099 steps of smaller fragments without spin. Its barriers differed from our DFT code's by a mean 0.004 eV (0.6% of their mean size), and by at most 0.03."], "outcome": "The top is a saddle that was converged on DFT's forces, with a negative curvature along its mode. DFT relaxations from its two sides gave the structures before and after it. Those could stop at 0.05 eV/Å, so either may be a shelf and no true minimum.", "top_above_the_reactants_eV": {"rev-vdW-DF2": 1.23, "r²SCAN+rVV10": 1.31, "optB88-vdW": 1.16, "RPBE": 1.29, "range": "0.15 eV, 12% of their mean size (0.15 eV without RPBE)"}, "reaction_energy_eV": {"rev-vdW-DF2": -0.01, "r²SCAN+rVV10": -0.19, "optB88-vdW": -0.14, "RPBE": 0.1, "range": "0.29 eV, 264% of their mean size (0.18 eV without RPBE)", "signs": "differ, but only by RPBE's"}, "rates": {"about": "By transition-state theory, at kT/h over the highest in free energy of the top and the two sides, with no tunnelling, diffusion or count of equivalent paths. Where two fragments meet, a constant is per site, and is to be multiplied by both coverages. The adsorbate's atoms vibrate harmonically on a rigid slab, with imaginary modes and those under 50 cm⁻¹ raised to that, which understates the entropy of what is loosely bound.", "°C": [200, 300, 400], "forward": {"rev-vdW-DF2_zero_point_change_to_the_top_eV": -0.05, "rev-vdW-DF2_prefactor_over_the_top_at_300_°C_per_s": "7.4e+12", "log10_rate_constant_per_s": {"rev-vdW-DF2": [0.3, 2.5, 4.1], "r²SCAN+rVV10": [-0.6, 1.8, 3.5], "optB88-vdW": [1.1, 3.2, 4.6], "RPBE": [-0.4, 2.0, 3.6], "range": [1.7, 1.4, 1.1], "range_without_RPBE": [1.7, 1.4, 1.1]}}, "backward": {"rev-vdW-DF2_zero_point_change_to_the_top_eV": -0.01, "rev-vdW-DF2_prefactor_over_the_top_at_300_°C_per_s": "2.6e+12", "log10_rate_constant_per_s": {"rev-vdW-DF2": [-0.7, 1.6, 3.2], "r²SCAN+rVV10": [-3.4, -0.7, 1.3], "optB88-vdW": [-1.3, 1.1, 2.8], "RPBE": [-0.2, 2.0, 3.6], "range": [3.2, 2.7, 2.3], "range_without_RPBE": [2.7, 2.3, 1.9]}}}, "in_rev-vdW-DF2": {"apart": {"CHC*": "C to 3 Al and 1 Zr; C to 2 Al", "CH*": "C to 2 Al and 2 Zr", "C*": "C to 2 Al and 2 Zr"}, "along_the_path": {"before": {"eV_against_the_top_on_the_structures_mesh": -1.09, "parting_C1–C2_Å": 1.43, "bonded": "C to 2 Al and 1 Zr (×2)"}, "top": {"eV_against_the_top_on_the_structures_mesh": 0.0, "parting_C1–C2_Å": 2.4, "bonded": "C to 2 Al and 1 Zr (×2)"}, "after": {"eV_against_the_top_on_the_structures_mesh": -0.41, "parting_C1–C2_Å": 3.71, "bonded": "C to 2 Al and 1 Zr; C to 2 Al and 2 Zr"}}, "at_the_top": {"bonds_to_the_slab_Å": {"C1–Al(s)": [1.92, 1.92], "C1–Zr(s)": [2.15], "C2–Al(s)": [1.99, 1.99], "C2–Zr(s)": [2.36]}, "own_bonds_Å": {"C2–H3": 1.1}, "bader_charge_e": -3.52, "bader_charges_e": {"C1": -1.95, "C2": -1.63, "H3": 0.06}, "work_function_eV": {"clean": 4.21, "with_it": 4.32}, "d_band_centre_of_the_bonded_atoms_when_clean_eV": 1.24, "largest_move_of_a_slab_atom_Å": 0.3, "wavenumbers_cm-1": "27 366 443 467 507 644 679 682 3009", "structure_Å": "C1 0.00 0.00 0.37; C2 -1.69 1.66 0.76; H3 -1.48 1.45 1.82; Zr(s) -0.93 0.92 -1.34; Al(s) 1.80 0.50 -0.09; Al(s) -0.47 -1.81 -0.09; Al(s) -1.34 3.49 0.08; Al(s) -3.52 1.28 0.08"}}, "doubts": ["Some of these results are doubtful; see the notes after them."], "notes_on_the_results": {"doubts": ["On a rigid slab the saddle has no imaginary mode, so its lowest one is left out of the rates."]}, "run_times": ["a search for a fragment's poses with the learned potential PET-MAD (87 atoms): 249 s on 16 vCPUs (Intel Xeon).", "a search for a step's saddles with the learned potential PET-MAD (87 atoms): 542 s on 16 vCPUs (Intel Xeon).", "rev-vdW-DF2 search for a saddle and its ends in our DFT code, with the learned potential PET-MAD choosing the steps, 2 runs (87 atoms): 547 to 679 s each on 16 vCPUs (Intel Xeon).", "rev-vdW-DF2 relaxation of a slab in our DFT code (84 atoms): 34 s on 16 vCPUs (Intel Xeon).", "rev-vdW-DF2 single point on a slab in our DFT code, with a search for lower electronic states, 3 runs (84 to 87 atoms): 20 to 526 s each on 16 vCPUs (AMD EPYC, Intel Xeon).", "r²SCAN+rVV10 single point on a slab in our DFT code, with a search for lower electronic states, 2 runs (84 to 87 atoms): 74 to 116 s each on 16 vCPUs (AMD EPYC).", "optB88-vdW single point on a slab in our DFT code, with a search for lower electronic states, 2 runs (84 to 87 atoms): 95 to 152 s each on 16 vCPUs (Intel Xeon).", "RPBE single point on a slab in our DFT code, with a search for lower electronic states, 2 runs (84 to 87 atoms): 25 to 37 s each on 16 vCPUs (AMD EPYC).", "searches for saddles and their ends with a learned potential, and not DFT (87 atoms): 14 s on one shared H100.", "rev-vdW-DF2 force constants of an adsorbate by finite differences in our DFT code (87 atoms): 263 s on 16 vCPUs (Intel Xeon)."]}